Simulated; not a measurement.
{"material": "amorphous Si₆₄C₂₀H₈N₈ at 2.433 g/cm³", "nominal_atomic_percent": {"C": 20.0, "H": 8.0, "N": 8.0, "Si": 64.0}, "how_its_cells_were_made": "Learned potentials (NEPs) cooled 6 melts of about 105 atoms (starting temperature 3200 to 3500 K) at 7.2 to 28 K/ps, at the stated density. Of several coolings of each, the amorphous one of lowest energy was annealed by the learned potential PET-MAD. The amorphous ones were 6 from the NEP fitted to PBEsol. VASP, in r²SCAN+rVV10 without spin, then relaxed each glass's atoms at 0 K. Springs hindered gas molecules from forming while it was hot. The density is an input. So fast a quench leaves far more dangling bonds than a real film has, and the composition may really crystallise or unmix.", "cell": "Number 6 of 6. One cell's values scatter about the glass's.", "atoms_in_the_cell": {"C": 21, "H": 8, "N": 8, "Si": 66}, "structure": {"method": "A learned potential's quench, last relaxed in r²SCAN+rVV10 by our DFT code.", "cubic_cell_side_angstrom": 11.496, "positions_angstrom": {"C": [[3.56, 2.94, 5.94], [7.55, 7.52, 3.62], [10.19, 0.34, 7.78], [1.71, 3.59, 1.88], [8.25, 1.25, 10.2], [7.76, 4.92, 5.72], [9.32, 5.73, 10.2], [9.01, 0.82, 1.75], [10.13, 3.0, 6.02], [9.3, 7.73, 0.99], [10.36, 3.16, 3.08], [1.11, 4.45, 4.84], [5.46, 4.31, 3.78], [6.66, 2.84, 1.1], [3.08, 8.66, 10.52], [2.24, 6.92, 8.61], [7.64, 2.42, 4.08], [8.27, 5.13, 2.47], [2.47, 5.82, 0.07], [1.09, 3.9, 7.68], [10.18, 5.87, 5.07]], "H": [[2.57, 1.06, 2.09], [1.01, 1.6, 3.54], [2.09, 8.11, 3.04], [4.33, 3.03, 8.49], [0.65, 10.93, 4.21], [2.73, 3.21, 9.86], [10.92, 0.86, 11.16], [0.99, 1.66, 9.32]], "N": [[7.84, 2.11, 7.27], [9.97, 3.14, 8.89], [0.97, 1.43, 5.86], [9.78, 0.54, 4.75], [0.38, 3.98, 10.54], [11.02, 5.37, 1.06], [0.21, 7.61, 10.82], [9.39, 3.35, 0.3]], "Si": [[11.31, 9.36, 10.71], [9.19, 1.66, 3.43], [5.14, 1.67, 1.13], [10.85, 0.67, 1.15], [3.99, 9.78, 7.51], [10.14, 3.99, 10.37], [6.79, 0.3, 9.69], [10.79, 4.05, 4.64], [5.83, 3.81, 11.13], [3.52, 0.22, 8.87], [0.05, 10.68, 8.62], [3.85, 7.98, 8.93], [1.32, 3.11, 9.38], [2.36, 10.42, 10.59], [7.39, 5.58, 10.5], [0.41, 2.35, 2.42], [0.85, 7.07, 3.12], [8.01, 10.66, 1.76], [6.98, 3.72, 2.8], [8.93, 9.34, 11.46], [8.99, 6.84, 8.71], [10.57, 8.46, 8.13], [8.75, 10.66, 5.23], [1.97, 4.95, 3.22], [9.77, 4.29, 1.71], [5.88, 7.29, 0.36], [4.94, 9.41, 5.35], [9.04, 1.71, 8.63], [9.2, 5.66, 6.71], [8.6, 9.12, 3.55], [2.32, 5.35, 7.67], [3.66, 10.7, 3.85], [0.35, 10.09, 1.42], [4.34, 5.64, 3.0], [10.49, 8.42, 2.38], [5.61, 11.23, 2.26], [9.18, 10.2, 7.46], [5.74, 7.36, 4.3], [6.31, 7.5, 9.46], [1.69, 3.07, 6.03], [4.15, 4.61, 6.69], [1.09, 7.66, 7.23], [0.54, 6.29, 5.3], [4.25, 1.98, 7.42], [4.12, 9.23, 0.55], [7.77, 6.86, 1.79], [8.22, 3.06, 5.82], [1.91, 7.16, 10.51], [6.51, 11.11, 5.67], [5.95, 5.28, 5.38], [6.44, 1.05, 7.47], [8.52, 5.93, 4.19], [4.93, 1.49, 10.36], [6.16, 1.21, 4.08], [2.5, 9.53, 2.18], [10.65, 3.95, 7.53], [7.65, 9.55, 9.4], [10.39, 6.63, 0.01], [4.37, 2.77, 4.22], [1.69, 9.95, 7.0], [10.7, 1.24, 6.09], [1.67, 11.45, 5.16], [1.12, 4.68, 0.47], [4.22, 5.53, 0.56], [3.19, 2.42, 2.18], [8.27, 2.01, 0.37]]}}, "density": {"method": "It's an input.", "g_per_cm3": 2.43}, "pressure": {"method": "The static pressure at that density, in r²SCAN+rVV10 by our DFT code.", "known_error": "It was within 1.5 GPa of VASP's in 19 films. It depends on the quench, and isn't a prediction of a deposited film's stress.", "gpa": -3.6}, "thermal_conductivity": {"method": "Calculated by the harmonic theory of Allen and Feldman, in r²SCAN+rVV10 without spin, by our plane-wave PAW DFT code. That relaxed the cell's atoms again at its volume, to 0.003 eV/Å, and found its force constants by perturbation theory, at 500 eV and the k-point (¼, ¼, ¼). They were interpolated to 4×4×4 wavevectors. The long-ranged forces of the Born charges are left out in this cell, where the filled and empty levels at that k-point, which may be a defect's, lie within 0.5 eV, and the levels there are smeared by 0.05 eV. A mode's diffusivity sums its couplings to the others by the heat flux, and we gave that sum's delta function a Gaussian's standard deviation of 1.3 meV, which is four spacings of the lower half of the modes. The modes have Bose–Einstein statistics, and the structure is frozen at every temperature. Anharmonicity, the long free paths of sound waves, any electrons' heat and a film's interfaces are left out.", "known_error": "It failed its check, and can read far too low. For 17 films of silicon nitride, silicon and carbon at room temperature, it gave a median 0.7 of the measured value, and 0.4 to 1.0 for eight in ten. It told them apart no better than one constant does. Hydrogenated silicon came out at a third of the measured value, and a bulk diamond-like carbon at under a tenth. Three carbon films read 0.8 to 1.5 at room temperature, and 0.4 to 0.9 at 100 K.", "at_300_k_w_per_m_k": 0.783, "along_x_y_and_z_at_300_k_w_per_m_k": [0.838, 0.7, 0.812], "by_temperature_w_per_m_k": {"100 K": 0.388, "150 K": 0.56, "200 K": 0.669, "250 K": 0.738, "300 K": 0.783, "400 K": 0.836, "500 K": 0.865, "600 K": 0.881}}, "run_times": ["r²SCAN+rVV10 relaxation, perturbation theory and Allen–Feldman sums in our DFT code (103 atoms): 548 s on 16 vCPUs (AMD EPYC)."]}